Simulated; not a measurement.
{"formula": "BaNpS3", "space_group": "Pnma", "property": "orbital make-up of the electronic states", "method": {"name": "r²SCAN+rVV10, with Löwdin's projections of the states", "program": "our DFT code", "known_error": "In our tests on 61 crystals, our DFT code and VASP agreed within 0.05 eV on a centre and 1 point on a share nine times in ten, but another choice of orbitals often changes a share by 10 to 60% of itself, and typically moves a centre by 0.1 eV, or by 0.3 for an early metal's d and 0.7 for a metal's p."}, "notes": ["Our DFT code projects the states on free atoms' orbitals, made orthogonal by Löwdin's method, and our own script averages over energy, so counts and shares are approximate.", "A shell's centre is the mean energy of the middle 80% of its filled states, over all its element's atoms, and its marks are the means around their 10% and 90% points. Its count includes its share of the bonds, so a formally empty shell has one too.", "Energies are from the valence-band top, and states are counted down to −12 eV, or −17 for Ba 5p, Np 6d and S 3p. A shell may have gaps between its marks, so its centre is a mean and needn't be a level. Weight in a distant band can pull a mark far out, and the centre too.", "In reality the 5f states of Np are much changed by spin–orbit coupling and by correlation, which are left out, so their figures are only a rough guide.", "The shares of the highest filled and the lowest empty state are means over any states that are degenerate with them. Those within 0.3 eV can differ, since a flatter band nearby can outweigh that state.", "The rest of the states lies in shells that aren't named, such as most elements' outer s, or in no orbital, as between the atoms. Most metals' empty p shells aren't projected on, so their neighbours' counts and shares take in part of that weight.", "The empty d shell of Ba is projected on for the shares, and not for the counts.", "The d shells of Ba and Np are wide enough to take in part of the neighbours' states, so their weight in the filled states can be too high.", "These states are calculated without spin–orbit coupling, which would split Ba 5p.", "The remaining notes are on the crystal's structure and ground state.", "A partly filled 5f shell has several states in r²SCAN, and a calculation can end in one that is up to 0.1 eV per atom above the lowest, with another gap and another ranking of the magnetic orders.", "The ground state's moments on neptunium are the spins alone, without the orbital moments that spin–orbit coupling brings. The real moments on neptunium, and their order, may be quite different, or they may vanish.", "r²SCAN puts the filled 5f levels of neptunium too high and the empty ones too low, so the real gap may be much wider than r²SCAN's.", "With spin–orbit coupling a gap in r²SCAN+rVV10 is usually too narrow, so it needn't be nearer the real one than the gap without.", "r²SCAN+rVV10 can choose the wrong magnetic order, or give one to a crystal that really has none."], "structure": {"cell": {"a": 7.439, "b": 10.331, "c": 7.202}, "sites": [["Ba", "4c", 0.0594, 0.25, 0.4841], ["Np", "4a", 0, 0, 0], ["S", "4c", 0.4799, 0.25, 0.5866], ["S", "8d", 0.2034, 0.5456, 0.7018]], "relaxed_in": "r²SCAN+rVV10", "starting_structure": "a calculated one from the Alexandria database"}, "values": {"filled_shells": {"Ba 5p": {"electrons_per_atom": 6.0, "centre_eV": -12.48, "lower_mark_eV": -13.0, "upper_mark_eV": -11.4}, "Np 6d": {"electrons_per_atom": 2.4, "centre_eV": null, "lower_mark_eV": null, "upper_mark_eV": -1.9}, "Np 5f": {"electrons_per_atom": 3.9, "centre_eV": -0.93, "lower_mark_eV": -2.2, "upper_mark_eV": -0.3}, "S 3p": {"electrons_per_atom": 4.7, "centre_eV": -2.16, "lower_mark_eV": -3.4, "upper_mark_eV": -1.1}}, "shares_within_0.3_eV_of_the_valence_band_top_percent": {"Np 5f": 67, "S 3p": 28, "Ba 5d": 3, "Np 6d": 1, "the rest": 1}, "shares_within_0.3_eV_of_the_conduction_band_bottom_percent": {"Np 5f": 86, "S 3p": 5, "Ba 5d": 3, "Np 6d": 2, "the rest": 3}, "shares_of_the_highest_filled_state_percent": {"Np 5f": 63, "S 3p": 33, "Ba 5d": 3, "the rest": 1}, "shares_of_the_lowest_empty_state_percent": {"Np 5f": 92, "Ba 5d": 6, "S 3p": 1, "the rest": 1}, "other_spins_edge_below_the_valence_band_top_eV": 0.84, "other_spins_edge_above_the_conduction_band_bottom_eV": 0.96, "top_and_bottom_have_opposite_spins": false}, "ground_state": {"method": "r²SCAN+rVV10", "program": "our DFT code", "energy_above_hull_meV_per_atom": 0, "magnetic_order": "ferromagnetic", "kind_of_order_is_decided_in_this_method": false}, "notes_on_the_results": {"notes": ["Part of Np 6d lies far down, among the s bands, which pull its lower mark down to −12.1 eV, and can pull its centre too, which comes out at −4.45 eV, so neither is given as a value.", "The highest energy at which Ba 5p holds most of the states is −12.28 eV, with no empty range between that and the next filled states.", "The remaining notes are on the crystal's structure and ground state.", "The crystal's relaxation began in space group C2/c with 20 atoms in the primitive cell, and ended within 0.03 Å of the higher symmetry of space group Pnma."]}, "run_times": {"this_property": ["Our DFT code, r²SCAN+rVV10 single point with density of states, 2 runs (40 atoms, 36 k-points, 200-point k-mesh for the density of states, spin-polarised): 13 to 15 min each on 32 vCPUs (Intel Xeon).", "Of these, the runs added for the analysis of the shells (methods run: r²SCAN+rVV10) used 6.9 vCPU-hours.", "Of these, the runs added for the analysis of the band edges (methods run: r²SCAN+rVV10) used 7.8 vCPU-hours.", "A calculation may also rest on runs that weren't added for it."]}}